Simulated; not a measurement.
{"formula": "Rb3Er(PO4)2", "space_group": "P-3m1", "property": "elastic stiffness", "method": {"name": "r²SCAN, from the stresses under small strains with the atoms relaxed, at 0 K", "program": "our DFT code", "known_error": "In our tests of r²SCAN on semiconductors and insulators without moments, the bulk modulus was typically 6% from the measured one (167 crystals), and the shear modulus 4%, mostly too high (57)."}, "notes": ["The remaining notes are on the crystal's structure and ground state.", "Er is calculated as trivalent, with its 4f electrons held in the core, so their moment and levels are left out. Its PAW file is pslibrary's, regenerated with an added f projector that was set by agreement with VASP.", "The gap in r²SCAN is usually too narrow, but the 4f levels that are left out, above all Pr's and Tb's, can really lie inside a wide gap, and make the real one narrower still."], "caution": "Some of these results are doubtful; see the notes after them.", "structure": {"cell": {"a": 5.669, "c": 8.073}, "sites": [["Rb", "1a", 0, 0, 0], ["Rb", "2d", "1/3", "2/3", 0.2485], ["Er", "1b", 0, 0, 0.5], ["P", "2d", "1/3", "2/3", 0.7241], ["O", "2d", "1/3", "2/3", 0.9116], ["O", "6i", 0.1848, 0.8152, 0.6577]], "relaxed_in": "r²SCAN", "starting_structure": "a calculated one from the Open Quantum Materials Database"}, "values": {"bulk_modulus_GPa": null, "shear_modulus_GPa": null, "young_modulus_GPa": null, "poisson_ratio": null, "elastically_stable": null, "elastic_constants_GPa": null, "density_g_per_cm3": 4.54}, "ground_state": {"method": "r²SCAN", "program": "our DFT code", "energy_above_hull_meV_per_atom": 0, "magnetic_order_without_4f_moments": "none"}, "notes_on_the_results": {"notes": ["A strain of about 1% moves atoms by up to 0.27 Å, too far for the stresses to be taken as linear in it, so there are no reliable elastic constants. The crystal is very soft along that motion, or unstable. Atoms of the site O2, counting that element's sites in the structure's order, move furthest, one of them roughly along [011], under the strain ε₃ = +1%, ε₄ = +0.8%, ε₅ = −1.3% (x along a and y in the plane of a and b).", "A linear fit to the stresses all the same gives, in GPa, C₁₁ = 130, C₁₂ = 20.3, C₁₃ = 52.7, C₃₃ = 61.5, C₄₄ = 5.2, C₁₄ = −21.2 (atoms relaxed under strains of about 1%, x along a and y in the plane of a and b). By those the crystal would be mechanically unstable, but such a fit can't show that it is. These numbers may be far off, and don't count as results."]}, "run_times": {"this_property": ["Our DFT code, r²SCAN relaxation in a fixed cell for the elastic constants, 4 runs (14 atoms, 100 k-points): from 19 s (8 steps) to 22 s (10 steps) on 16 vCPUs (AMD EPYC), summing to 82 s."]}}